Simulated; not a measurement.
{"formula": "Ca3V5O12", "space_group": "C2/c", "property": "magnetic ground state among collinear orders", "method": {"name": "r²SCAN+U (U = 1 eV on V)", "program": "dft", "known_error": "On oxides and halides with a U in our tests, it told rightly whether a magnet has a net moment or is an antiferromagnet in 158 of 184, missed measured ordered moments by 0.3 μB on average, and gave an order to 10 of 11 that really have none. Its competing phases and elements may have used any of our builds. Put on one zero, their energies agreed within 0.13 meV per atom in nine of ten, but about one magnetic run in fifty ended in another state."}, "notes": ["The moments are spins alone, and a site's is that within a sphere whose radius is about 0.4 of its atom's shortest bond.", "A label such as V2 counts that element's sites, in the structure's order.", "The crystal's structure is within 0.1 Å of space group R-3c.", "In our tests on oxides, the gap in r²SCAN with a U missed measured ones by 0.5 eV on average, and was about as often too wide as too narrow.", "With a U, an order of the d orbitals can distort a crystal far more than it really does."], "caution": "Some of these results are doubtful; see the notes after them.", "structure": {"cell": {"a": 12.415, "b": 17.54, "c": 10.746, "beta": 125.07}, "sites": [["Ca", "4e", 0, 0.125, 0.25], ["Ca", "4e", 0, 0.625, 0.25], ["Ca", "8f", 0.0629, 0.1877, 0.625], ["Ca", "8f", 0.1873, 0.4377, 0.3747], ["V", "4a", 0, 0, 0], ["V", "4b", 0, 0.5, 0], ["V", "4c", 0.25, 0.25, 0], ["V", "4d", 0.25, 0.25, 0.5], ["V", "8f", 0.0639, 0.3132, 0.1251], ["V", "8f", 0.1876, 0.0622, 0.8765], ["V", "8f", 0.2496, 0.126, 0.2507], ["O", "8f", 0.0088, 0.4092, 0.1197], ["O", "8f", 0.0606, 0.244, 0.4197], ["O", "8f", 0.0831, 0.1036, 0.1015], ["O", "8f", 0.0899, 0.2903, 0.9814], ["O", "8f", 0.1103, 0.0104, 0.4181], ["O", "8f", 0.1319, 0.4492, 0.6959], ["O", "8f", 0.1368, 0.0578, 0.6827], ["O", "8f", 0.1428, 0.159, 0.8816], ["O", "8f", 0.1442, 0.457, 0.9788], ["O", "8f", 0.1793, 0.3007, 0.7952], ["O", "8f", 0.2101, 0.3113, 0.3134], ["O", "8f", 0.2305, 0.149, 0.4008]], "relaxed_in": "r²SCAN+U (U = 1 eV on V)", "starting_structure": "a calculated one from the Alexandria database"}, "values": {"magnetic_order": "ferromagnetic", "kind_of_order_is_decided_in_this_method": true, "net_moment_μB_per_formula_unit": 7.0, "magnetisation_T": 0.34, "site_moments_μB": {"V2": 1.55, "V1": 1.55, "V3": 1.55, "V4": 1.55, "V6": 0.78, "V7": 0.8, "V5": 0.79}, "list_of_orders": [{"order": "parallel spins", "energy_meV_per_magnetic_atom": 0}, {"order": "spins opposed in all of the V4–V7 pairs at 3.45 Å, none of the V1–V6 pairs at 3.45 Å, all of the V3–V5 pairs at 3.46 Å, all of the V2–V5 pairs at 3.46 Å, none of the V3–V6 pairs at 3.47 Å and none of the V4–V5 pairs at 3.49 Å", "energy_meV_per_magnetic_atom": 10.3}, {"order": "spins opposed in none of the V4–V7 pairs at 3.45 Å, all of the V1–V6 pairs at 3.45 Å, none of the V3–V5 pairs at 3.46 Å, none of the V2–V5 pairs at 3.46 Å, none of the V3–V6 pairs at 3.47 Å and half of the V4–V5 pairs at 3.49 Å", "energy_meV_per_magnetic_atom": 11.5}]}, "ground_state": {"method": "r²SCAN+U", "program": "dft", "energy_above_hull_meV_per_atom": 0}, "notes_on_the_results": {"notes": ["By their coarse meshes of k-points, the list's energies can be several meV off.", "The crystal's relaxation began in space group Ia-3d with 80 atoms in the primitive cell, and didn't keep that symmetry.", "This is the lowest state found from 59 collinear starts. The list's distances and energies, per V, are from rougher runs with fewer k-points, on the structure relaxed from parallel spins. With the two compared states relaxed and with the full k-points, the best other state lies 9.9 meV per V higher. The list leaves out further states, from +11.6 up.", "The electrons with a U may settle in several states, and this is the lowest that a search found in this cell. The orbitals with a U have less symmetry than the starting structure, and the atoms were free to follow. A run that starts from free atoms' orbitals, with high parallel spins, ends instead in a metal. That lies 15 meV per atom above the lowest state that a search of the orbitals finds, with both on a starting guess that a learned potential had relaxed and DFT hadn't."]}}